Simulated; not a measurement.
{"step": "MoH2Cp2* → MoH2(Cp)* + (Cp)*", "abbreviations": {"Cp": "cyclopentadienyl, C5H5"}, "face": "β-Mo₂N(001)", "about": "Part of a network of reactions for the thermal atomic layer deposition of Mo2N on itself. The slab was cut from the crystal at rev-vdW-DF2's lattice (a = 4.244, c = 7.987 Å), and is 10.3 Å thick, with its lowest 67% of atoms held and Mo and N outermost. In rev-vdW-DF2 it had the lowest surface energy of 12 endings with the film's own formula, of 8 low-index faces that aren't polar, each in its smallest cell. In rev-vdW-DF2's tests of this slab with Cl, CO and an adatom, a finer k-mesh than the energies' moved an energy of adsorption by up to 0.03 eV (1.3%), a wider cell (where the site was the same) by 0.01 eV (0.4%), and more held layers by 0.01 eV (0.6%), where the percentages are of those energies' mean size. In rev-vdW-DF2 3.5% of the bulk crystal's phonon modes are imaginary, down to 125i cm⁻¹, so it may distort, though this slab didn't. By that functional's static energies this ending would take up more N wherever the film is stable, so a lone fragment here binds to a face that would probably be partly covered. Vibrations are taken on a rigid slab, so by the reduced mass the stretch of a bond to one of its N, other than H's, can be a quarter or more too low. The film is taken to be this form of the crystal, though it may grow in another, or be amorphous.", "method": "Plane-wave PAW DFT in our DFT code. rev-vdW-DF2 made the structures and vibrations, from starts that learned potentials proposed, and r²SCAN+rVV10, optB88-vdW and RPBE are single points on those structures. optB88-vdW is close kin to rev-vdW-DF2, so their agreement shows little, and RPBE has no dispersion, so it binds large fragments too weakly. A star marks what is adsorbed. Each fragment is alone in its cell on a clean face, where a film that grows is crowded and rough. Energies are electronic, with no zero-point energy unless they say so. The slab is Mo108N54, with its lowest 108 atoms held, in a cell of 1.62 nm² by 27.5 Å, with a dipole correction. Its k-mesh is 2×2 shifted for structures and 2×2 shifted for energies, which are extrapolated from a Gaussian smearing of 0.2 eV. Each energy had a search for lower electronic states. rev-vdW-DF2's also tested for a magnet, and the other methods have spin only where it found one. Wavenumbers are with the slab held still, so by the reduced mass the stretch of a bond to one of its atoms is too low, by up to about half where that atom is much the lighter. Reactants and products are each at their lowest found, and apart, from runs that aren't among those timed here. For a metal complex that any cycle doses, a whole silane, H2, O2, O3 and N2O, that is only among the forms in which it lands from the gas. Free molecules and solids were relaxed in rev-vdW-DF2 too, in cells and meshes of their own, and each method has one cutoff for them and the slab. Atoms count as bonded within 1.22 times the sum of their covalent radii plus 0.1 Å, and hollows of different stacking aren't told apart.", "search": "The learned potential PET-MAD began 32 scans, and refined the lowest, which it also tried at 24 other places. Another learned potential climbed from 32 copies of the lowest tops. DFT tried 2 of the lowest paths, and a lower one may exist. Moves between sites and conformers are taken to be faster than the step. One calculator jumped between all these structures, which is the likely cause of any warning on its trajectory's energy.", "known_errors": ["Against 15 barriers of small molecules on Ru, Rh, Ir and NiAl, derived from measurements (three are those of functionals that match molecular beams, one of them RPBE), the mean absolute error was 0.41 eV (46% of the mean size) in rev-vdW-DF2, 0.50 (55%) in r²SCAN+rVV10, 0.35 (39%) in optB88-vdW and 0.16 (18%) in RPBE. On average rev-vdW-DF2 put the 7 from the gas 0.56 eV (77%) too low, the 5 splittings on the surface 0.29 eV (31%) too low and the 3 recombinations 0.28 eV (22%) too high. In rev-vdW-DF2, 29 differences between them of over 0.2 eV (0.87 on average) were 58% off, and 86% had the right sign. So rev-vdW-DF2 missed our pass mark (0.2 eV and 25%, with differences under 50% off and 85% right in sign). RPBE met it. Trends between faces are barely tested. No measured case had a halogen, a precursor or a large ligand, or was on Mo or a silicide.", "In all 26 whole reactions that were checked against tabulated enthalpies (of metal halides, carbonyls and RuO₄), all four methods put the way from the gaseous precursor to the film too far uphill, by a mean 1.6 to 1.9 eV a molecule (47% to 57% of the mean size). Their spread doesn't show this error, and how it's shared among the steps is unknown.", "A random 162 steps were searched again on PET-MAD alone, about three times as hard and from another seed. In rev-vdW-DF2 its top was over 0.1 eV lower (about 14% of a typical barrier) in 24, and that much higher in 11. Only 10 of the lower ones were converged saddles that lead to the products, and those were at most 0.5 eV lower.", "As a test of the program alone, VASP made r²SCAN+rVV10 single points on the same structures for 1099 steps of smaller fragments without spin. Its barriers differed from our DFT code's by a mean 0.004 eV (0.6% of their mean size), and by at most 0.03."], "outcome": "The top is a saddle that was converged on DFT's forces, with a negative curvature along its mode. DFT relaxations from its two sides gave the structures before and after it. Those could stop at 0.05 eV/Å, so either may be a shelf and no true minimum.", "top_above_the_reactants_eV": {"rev-vdW-DF2": 0.12, "r²SCAN+rVV10": 0.13, "optB88-vdW": 0.04, "RPBE": 0.01, "range": "0.12 eV, of values near zero (0.09 eV without RPBE)"}, "top_above_the_free_molecule_eV": {"rev-vdW-DF2": -3.77, "r²SCAN+rVV10": -4.12, "optB88-vdW": -3.77, "RPBE": -1.31, "range": "2.81 eV, 87% of their mean size (0.35 eV without RPBE)", "signs": "agree"}, "reaction_energy_eV": {"rev-vdW-DF2": -0.38, "r²SCAN+rVV10": -0.38, "optB88-vdW": -0.39, "RPBE": -0.51, "range": "0.13 eV, 31% of their mean size (0.01 eV without RPBE)", "signs": "agree"}, "rates": {"about": "By transition-state theory, at kT/h over the highest in free energy of the top and the two sides, with no tunnelling, diffusion or count of equivalent paths. Where two fragments meet, a constant is per site, and is to be multiplied by both coverages. The adsorbate's atoms vibrate harmonically on a rigid slab, with imaginary modes and those under 50 cm⁻¹ raised to that, which understates the entropy of what is loosely bound.", "°C": [200, 300, 400], "forward": {"rev-vdW-DF2_zero_point_change_to_the_top_eV": 0.0, "rev-vdW-DF2_prefactor_over_the_top_at_300_°C_per_s": "1.9e+13", "log10_rate_constant_per_s": {"rev-vdW-DF2": [12.0, 12.2, 12.4], "r²SCAN+rVV10": [11.9, 12.2, 12.4], "optB88-vdW": [12.8, 12.9, 13.0], "RPBE": [13.0, 13.1, 13.1], "range": [1.1, 0.9, 0.7], "range_without_RPBE": [0.9, 0.7, 0.6]}}, "backward": {"rev-vdW-DF2_zero_point_change_to_the_top_eV": 0.0, "rev-vdW-DF2_prefactor_over_the_top_at_300_°C_per_s": "5.7e+12", "log10_rate_constant_per_s": {"rev-vdW-DF2": [7.4, 8.4, 9.0], "r²SCAN+rVV10": [7.3, 8.3, 9.0], "optB88-vdW": [8.1, 8.9, 9.5], "RPBE": [7.0, 8.0, 8.8], "range": [1.1, 0.9, 0.7], "range_without_RPBE": [0.8, 0.6, 0.5]}}, "from_the_gas": {"about": "Of an ideal gas that is trapped at every collision, and then either leaves or takes this step, on 15 sites a nm².", "collisions_per_site_and_s_at_10_Pa": [5300.0, 4900.0, 4500.0], "log10_chance_per_collision": {"rev-vdW-DF2": [0.0, 0.0, 0.0], "r²SCAN+rVV10": [0.0, 0.0, 0.0], "optB88-vdW": [0.0, 0.0, 0.0], "RPBE": [0.0, 0.0, 0.0], "range": [0.0, 0.0, 0.0], "range_without_RPBE": [0.0, 0.0, 0.0]}}}, "in_rev-vdW-DF2": {"apart": {"MoH2Cp2*": "Mo to 4 Mo; C to 1 Mo (×2); C to 2 Mo (×2); H to 1 Mo (×2)", "MoH2(Cp)*": "Mo to 4 Mo; H to 1 Mo (×2)", "(Cp)*": "C to 1 Mo (×2); C to 2 Mo (×2); H to 1 Mo (×2)"}, "along_the_path": {"before": {"eV_against_the_top_on_the_structures_mesh": -0.13, "parting_Mo1–C4_Å": 2.52, "bonded": "Mo to 4 Mo; C to 1 Mo (×4); C to 2 Mo; H to 1 Mo (×2)"}, "top": {"eV_against_the_top_on_the_structures_mesh": 0.0, "parting_Mo1–C4_Å": 3.11, "bonded": "Mo to 4 Mo; C to 1 Mo (×5); H to 1 Mo (×2)"}, "after": {"eV_against_the_top_on_the_structures_mesh": -0.02, "parting_Mo1–C4_Å": 3.56, "bonded": "Mo to 4 Mo; C to 1 Mo (×5); H to 1 Mo (×2)"}}, "at_the_top": {"bonds_to_the_slab_Å": {"Mo1–Mo(s)": [2.7, 2.84, 2.84, 3.11], "C2–Mo(s)": [2.67], "C4–Mo(s)": [2.28], "C6–Mo(s)": [2.26], "C8–Mo(s)": [2.31], "C10–Mo(s)": [2.57], "H22–Mo(s)": [1.92], "H23–Mo(s)": [1.91]}, "own_bonds_Å": {"C2–C4": 1.47, "C4–C6": 1.49, "C6–C8": 1.48, "C2–C10": 1.39, "C8–C10": 1.46, "Mo1–C12": 2.32, "Mo1–C14": 2.31, "C12–C14": 1.43, "Mo1–C16": 2.31, "C14–C16": 1.43, "Mo1–C18": 2.3, "C16–C18": 1.42, "Mo1–C20": 2.31, "C12–C20": 1.43, "C18–C20": 1.43, "Mo1–H22": 1.82, "Mo1–H23": 1.82}, "bader_charge_e": -1.02, "bader_charges_e": {"Mo1": 0.88, "C2": -0.09, "C4": -0.22, "C6": -0.24, "C8": -0.21, "C10": -0.13, "C12": -0.16, "C14": -0.12, "C16": -0.13, "C18": -0.13, "C20": -0.12}, "work_function_eV": {"clean": 4.16, "with_it": 3.74}, "d_band_centre_of_the_bonded_atoms_when_clean_eV": -0.32, "largest_move_of_a_slab_atom_Å": 0.16, "wavenumbers_cm-1": "37i 64 75 77 92 125 133 150 160 234 253 296 328 336 350 497 541 562 566 587 614 636 710 750 767 774 789 790 793 812 813 856 865 872 889 910 920 978 979 996 1000 1041 1045 1062 1097 1170 1198 1206 1230 1237 1248 1323 1346 1346 1364 1393 1407 1438 1443 2659 2870 2989 3043 3094 3110 3135 3140 3147 3155", "structure_Å": "Mo1 0.00 0.00 1.73; C2 -3.67 1.37 2.21; H3 -3.07 2.23 2.52; C4 -3.11 0.05 1.91; H5 -2.34 -0.34 2.60; C6 -4.29 -0.80 1.60; H7 -4.27 -1.87 1.97; C8 -5.52 0.01 1.80; H9 -6.36 -0.44 2.34; C10 -5.05 1.34 2.17; H11 -5.70 2.17 2.47; C12 2.14 0.02 2.64; H13 3.09 0.02 2.11; C14 1.45 -1.13 3.13; H15 1.71 -2.16 2.93; C16 0.33 -0.69 3.91; H17 -0.39 -1.33 4.41; C18 0.32 0.74 3.89; H19 -0.41 1.38 4.38; C20 1.44 1.17 3.11; H21 1.70 2.20 2.88; H22 -0.61 1.71 1.65; H23 -0.58 -1.73 1.64; Mo(s) -2.39 -0.01 -0.26; Mo(s) 1.81 0.00 -0.27; Mo(s) -0.22 -2.07 -0.20; Mo(s) -0.23 2.07 -0.20; Mo(s) -4.51 2.15 -0.21; Mo(s) -4.52 -2.11 -0.23; Mo(s) -6.51 0.01 -0.29"}}, "notes": ["Whatever has over nine atoms other than H is in a wider cell than the rest. Each energy is taken against its own cell's clean slab."], "doubts": ["Some of these results are doubtful; see the notes after them."], "notes_on_the_results": {"doubts": ["MoH2Cp2* has a ring that lies on the slab, and holds its Mo by only one carbon, so it's well on the way to splitting.", "On PET-MAD the molecule broke as it landed in 15 of 112 tries, so it probably also has a faster way to split than this one."]}, "run_times": ["a search for a fragment's poses with the learned potential PET-MAD (185 atoms): 2,723 s on 16 vCPUs (AMD EPYC).", "a search for a step's saddles with the learned potential PET-MAD (185 atoms): 2,747 s on 16 vCPUs (AMD EPYC).", "rev-vdW-DF2 search for a saddle and its ends in our DFT code, with the learned potential PET-MAD choosing the steps (185 atoms): 4,158 s on 16 vCPUs (AMD EPYC).", "rev-vdW-DF2 relaxation of a slab in our DFT code (162 atoms): 446 s on 16 vCPUs (Intel Xeon).", "rev-vdW-DF2 single point on a slab in our DFT code, with a search for lower electronic states, 3 runs (162 to 185 atoms): 73 to 1,075 s each on 16 vCPUs (AMD EPYC, Intel Xeon).", "r²SCAN+rVV10 single point on a slab in our DFT code, with a search for lower electronic states, 2 runs (162 to 185 atoms): 229 to 481 s each on 16 vCPUs (AMD EPYC, Intel Xeon).", "optB88-vdW single point on a slab in our DFT code, with a search for lower electronic states, 2 runs (162 to 185 atoms): 88 to 115 s each on 16 vCPUs (AMD EPYC, Intel Xeon).", "RPBE single point on a slab in our DFT code, with a search for lower electronic states, 2 runs (162 to 185 atoms): 68 to 153 s each on 16 vCPUs (AMD EPYC).", "searches for saddles and their ends with a learned potential, and not DFT (185 atoms): 41 s on one shared H100.", "rev-vdW-DF2 force constants of an adsorbate by finite differences in our DFT code, 4 runs (185 atoms): 1,649 to 3,446 s each on 16 vCPUs (AMD EPYC, Intel Xeon)."]}